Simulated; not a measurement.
{"formula": "BaRh12Si6", "space_group": "R-3m", "property": "plasma frequency and Fermi velocity", "method": {"name": "r²SCAN", "program": "The DFT code and BoltzTraP2 26.3.1", "known_error": "In our tests on 28 metals, its plasma frequencies missed the measured ones by 13% in the median and were mostly too high, most of all in the magnets Fe and FeSn, at 1.7 and 2.6 times the measured."}, "notes": ["BoltzTraP2 interpolated the bands from 1652 irreducible k-points. The sums over the Fermi surface are at 300 K, without spin–orbit coupling. The plasma frequency is Drude's, unscreened. All electrons are taken to have one mean free path λ, which isn't calculated. Correlations that make electrons heavier are left out."], "structure": {"cell": {"a": 11.049, "c": 8.295}, "sites": [["Ba", "3a", 0, 0, 0], ["Rh", "18g", 0.3667, 0, 0.5], ["Rh", "18h", 0.0871, 0.9129, 0.3632], ["Si", "18h", 0.1446, 0.8554, 0.6154]], "relaxed_in": "r²SCAN", "starting_structure": "a calculated one from the Alexandria database"}, "values": {"plasma_frequency_eV": 3.08, "rms_fermi_velocity_1e5_m_per_s": 3.3, "resistivity_times_mean_free_path_1e-16_ohm_m2": 18.6, "lowest_plasma_frequency_eV": 3.04, "highest_plasma_frequency_eV": 3.17, "resistivity_times_mean_free_path_along_best_axis_1e-16_ohm_m2": 18.0, "resistivity_times_mean_free_path_along_worst_axis_1e-16_ohm_m2": 18.9}, "ground_state": {"method": "r²SCAN", "program": "dft", "energy_above_hull_meV_per_atom": 0, "magnetic_order": "none"}, "notes_on_the_results": {"notes": ["The plasma frequency is 3.04 eV in the ab plane and 3.17 along c, with a root mean square of 3.08. On their own k-mesh, these sums have 0.51 states per eV and atom at the Fermi level.", "The resistivity times λ is 18.9 × 10⁻¹⁶ Ω m² in the ab plane and 18.0 along c, with a harmonic mean of 18.6."]}, "run_times": {"this_property": ["r²SCAN single point with band energies, 11 runs (19 atoms, 180 k-points): from 11 s (bands at 44 k-points) to 67 s (bands at 551 k-points) on 16 vCPUs, summing to 7.8 min.", "BoltzTraP2, band interpolation and Boltzmann transport, 5 runs (19 atoms, 12 bands): from 3 s (44 irreducible k-points) to 17 s (1,652 irreducible k-points) on 4 vCPUs (Intel Xeon), summing to 32 s.", "Together these used 2.1 vCPU-hours."]}}